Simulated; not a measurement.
{"formula": "Ba2ErCl7", "space_group": "P2_1/c", "property": "electric field gradients and quadrupole couplings", "method": {"name": "r²SCAN+rVV10", "program": "our DFT code", "known_error": "In our tests on 74 crystals, 83 quadrupole couplings of various elements lay typically 10% from the measured ones, and within 25% four times in five, though small ones can be far off."}, "notes": ["The gradients are for atoms at rest. Vzz is the tensor's principal value of largest size. A coupling is the size of eQVzz/h, for the isotope's tabulated quadrupole moment Q (Stone, IAEA, INDC(NDS)-0833, 2021). A site's number counts its element's sites in the structure's order.", "Any hyperfine field from the 4f moments of Er is left out.", "The remaining notes are on the crystal's structure and ground state.", "Er is calculated as trivalent, with its 4f electrons held in the core, so their moment and levels are left out. Its PAW file is pslibrary's, regenerated with an added f projector that was set by agreement with VASP.", "The gap in r²SCAN+rVV10 is usually too narrow, but the 4f levels that are left out, above all Pr's and Tb's, can really lie inside a wide gap, and make the real one narrower still."], "caution": "Some of these results are doubtful; see the notes after them.", "values": {"sites": {"Ba1": {"Vzz_1e21_V_per_m2": -4.3, "asymmetry": 0.64, "isotope": "137Ba", "quadrupole_coupling_size_MHz": 24.5, "highest_NQR_line_MHz": 13.1}, "Ba2": {"Vzz_1e21_V_per_m2": -5.24, "asymmetry": 0.46, "isotope": "137Ba", "quadrupole_coupling_size_MHz": 29.9, "highest_NQR_line_MHz": 15.5}, "Er": {"Vzz_1e21_V_per_m2": null}, "Cl1": {"Vzz_1e21_V_per_m2": 3.78, "asymmetry": 0.55, "Vzz_axis": "towards a neighbouring Er", "isotope": "35Cl", "quadrupole_coupling_size_MHz": 7.47, "highest_NQR_line_MHz": 3.91}, "Cl2": {"Vzz_1e21_V_per_m2": 3.73, "asymmetry": 0.61, "Vzz_axis": "towards a neighbouring Er", "isotope": "35Cl", "quadrupole_coupling_size_MHz": 7.38, "highest_NQR_line_MHz": 3.91}, "Cl3": {"Vzz_1e21_V_per_m2": 4.47, "asymmetry": 0.84, "Vzz_axis": "towards a neighbouring Er", "isotope": "35Cl", "quadrupole_coupling_size_MHz": 8.83, "highest_NQR_line_MHz": 4.9}, "Cl4": {"Vzz_1e21_V_per_m2": 4.85, "asymmetry": 0.89, "Vzz_axis": "towards a neighbouring Er", "isotope": "35Cl", "quadrupole_coupling_size_MHz": 9.57, "highest_NQR_line_MHz": 5.39}, "Cl5": {"Vzz_1e21_V_per_m2": -5.59, "asymmetry": 0.73, "Vzz_axis": "at 81° to its shortest bond (to Er)", "isotope": "35Cl", "quadrupole_coupling_size_MHz": 11.1, "highest_NQR_line_MHz": 5.99}, "Cl6": {"Vzz_1e21_V_per_m2": 3.29, "asymmetry": 0.81, "Vzz_axis": "towards a neighbouring Er", "isotope": "35Cl", "quadrupole_coupling_size_MHz": 6.5, "highest_NQR_line_MHz": 3.59}, "Cl7": {"Vzz_1e21_V_per_m2": 3.26, "asymmetry": 0.97, "Vzz_axis": "towards a neighbouring Er", "isotope": "35Cl", "quadrupole_coupling_size_MHz": 6.45, "highest_NQR_line_MHz": 3.69}}}, "structure": {"cell": {"a": 6.74, "b": 15.465, "c": 10.463, "beta": 90.56}, "sites": [["Ba", "4e", 0.2363, 0.0611, 0.3238], ["Ba", "4e", 0.2366, 0.7201, 0.4506], ["Er", "4e", 0.283, 0.1268, 0.782], ["Cl", "4e", 0.0116, 0.2429, 0.3022], ["Cl", "4e", 0.0131, 0.105, 0.586], ["Cl", "4e", 0.2094, 0.5408, 0.2861], ["Cl", "4e", 0.2114, 0.1396, 0.0296], ["Cl", "4e", 0.3678, 0.5701, 0.6225], ["Cl", "4e", 0.5001, 0.2284, 0.2961], ["Cl", "4e", 0.4977, 0.6044, 0.9287]], "relaxed_in": "r²SCAN+rVV10", "starting_structure": "a measured one from the Crystallography Open Database"}, "ground_state": {"method": "r²SCAN+rVV10", "program": "our DFT code", "energy_above_hull_meV_per_atom": 0, "magnetic_order_without_4f_moments": "none"}, "notes_on_the_results": {"notes": ["In 10²¹ V/m², Vzz comes out as −6.65 (asymmetry 0.66) at Er. That isn't given as a value, since the 4f electrons are frozen as a round shell, which leaves out their own gradient.", "By Löwdin's projections, Cl3's p orbital along the axis of Vzz holds 1.77 electrons, and the two across it 1.86 each on average; Cl4's p orbital along the axis of Vzz holds 1.77 electrons, and the two across it 1.86 each on average; Cl5's p orbital along the axis of Vzz holds 1.89 electrons, and the two across it 1.79 each on average. These counts move charge from anions to cations, so they compare only between sites with like neighbours, and to about 0.03 electron. In our tests an imbalance of under 0.2 electron followed the gradient poorly.", "Where the asymmetry is near 1, Vzz's sign and axis say little.", "The remaining notes are on the crystal's structure and ground state.", "Learned potentials relaxed some other structures of this formula and put them higher, and DFT didn't calculate them, so one may still be lower."]}, "run_times": {"this_property": ["Our DFT code, r²SCAN+rVV10 single point with electric field gradients (40 atoms, 36 k-points): 39 s on 16 vCPUs (AMD EPYC).", "Our DFT code, r²SCAN+rVV10 single point (40 atoms, 36 k-points): 58 s on 16 vCPUs (AMD EPYC).", "Together these used 26 vCPU-minutes."]}}